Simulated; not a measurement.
{"formula": "Cu2AuIn4", "space_group": "R-3m", "property": "orbital make-up of the electronic states", "method": {"name": "r²SCAN, with Löwdin's projections of the states", "program": "our DFT code", "known_error": "In our tests on 61 crystals, our DFT code and VASP agreed within 0.05 eV on a centre and 1 point on a share nine times in ten, but another choice of orbitals often changes a share by 10 to 60% of itself, and typically moves a centre by 0.1 eV, or by 0.3 for an early metal's d and 0.7 for a metal's p."}, "notes": ["Our DFT code projects the states on free atoms' orbitals, made orthogonal by Löwdin's method, and our own script averages over energy, so counts and shares are approximate.", "A shell's centre is the mean energy of the middle 80% of its filled states, over all its element's atoms, and its marks are the means around their 10% and 90% points. Its count includes its share of the bonds, so a formally empty shell has one too.", "Energies are from the Fermi level, and states are counted down to −12 eV, or −17 for In 5s and In 5p. A shell may have gaps between its marks, so its centre is a mean and needn't be a level. Weight in a distant band can pull a mark far out, and the centre too.", "Densities of states are of both spins, and are converged to about 5%, except beside narrow peaks and in dips. Those at the Fermi level are averaged over about 0.1 eV, so beside a steep edge they take in its tail.", "The rest of the states lies in shells that aren't named, such as most elements' outer s, or in no orbital, as between the atoms. Most metals' empty p shells aren't projected on, so their neighbours' counts and shares take in part of that weight.", "These states are calculated without spin–orbit coupling, which would split Au 5d and In 5p."], "structure": {"cell": {"a": 4.322, "c": 26.721}, "sites": [["Cu", "6c", 0, 0, 0.0974], ["Au", "3a", 0, 0, 0], ["In", "6c", 0, 0, 0.1999], ["In", "6c", 0, 0, 0.3868]], "relaxed_in": "r²SCAN", "starting_structure": "a calculated one from the Alexandria database"}, "values": {"filled_shells": {"Cu 3d": {"electrons_per_atom": 9.7, "centre_eV": -3.38, "lower_mark_eV": -4.3, "upper_mark_eV": -2.7}, "Au 5d": {"electrons_per_atom": 9.6, "centre_eV": -4.94, "lower_mark_eV": -6.0, "upper_mark_eV": -3.4}, "In 5s": {"electrons_per_atom": 1.3, "centre_eV": -5.35, "lower_mark_eV": -8.6, "upper_mark_eV": -1.2}, "In 5p": {"electrons_per_atom": 2.1, "centre_eV": -3.34, "lower_mark_eV": -7.5, "upper_mark_eV": -0.5}}, "states_at_the_fermi_level_per_eV_per_atom": 0.33, "mean_states_per_eV_per_atom_in_ranges_from_the_fermi_level": {"−1.5 to 0 eV": 0.39, "−0.3 to 0 eV": 0.34, "0 to 0.3 eV": 0.34, "0 to 1.5 eV": 0.31}, "shares_at_the_fermi_level_percent": {"In 5p": 67, "In 5s": 13, "Cu 3d": 6, "Au 5d": 3, "the rest": 11}, "states_at_the_fermi_level_per_eV_per_atom_of_its_element": {"Cu 3d": 0.071, "Au 5d": 0.069, "In 5s": 0.076, "In 5p": 0.39}}, "ground_state": {"method": "r²SCAN", "program": "our DFT code", "energy_above_hull_meV_per_atom": 48, "magnetic_order": "none"}, "notes_on_the_results": {"notes": ["Within 1.5 eV of the Fermi level the density of states, per eV and atom and averaged over about 0.1 eV, is highest (0.47) at −1.10 eV. Within 1.5 eV of the Fermi level it is lowest (0.28) at the upper end of that range.", "The remaining notes are on the crystal's structure and ground state.", "The crystal's relaxation began in space group C2/m with 7 atoms in the primitive cell, and ended within 0.03 Å of the higher symmetry of space group R-3m."]}, "run_times": {"this_property": ["Our DFT code, r²SCAN single point with density of states (7 atoms, 10×10×10 k-mesh, 18×18×18 k-mesh for the density of states): 71 s on 16 vCPUs (AMD EPYC)."]}}